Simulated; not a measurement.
{"formula": "MnFeRu2", "space_group": "P4/mmm", "property": "magnetic moments under pressure", "method": {"name": "r²SCAN, from cells of slightly less and more volume with the shape and atoms relaxed, at 0 K", "program": "dft", "known_error": "In our tests of r²SCAN on three strongly magnetic metals, the net moment's fall with pressure was within 12% of the measured one in two of them, but three times too small in YFe₂, and in 29 crystals whose d ln m/d ln V was 1 or more, another meta-GGA found no magnetic order in half, and typically differed by a factor of two in the rest."}, "notes": ["The remaining notes are on the crystal's structure and ground state.", "r²SCAN puts the magnetic metals Cr, Fe and Co too low in energy beside many of their compounds, so one that has been made can seem unstable, most of all where that element is among its competing phases.", "r²SCAN can give a metal moments that are too large, or that the real one lacks, and can choose the wrong order."], "caution": "The crystal's structure or ground state is in some doubt; see the notes after the results.", "values": {"log_moment_slope_with_log_volume": 0.79, "hydrostatic_bulk_modulus_GPa": 217}, "structure": {"cell": {"a": 4.197, "c": 3.003}, "sites": [["Mn", "1a", 0, 0, 0], ["Fe", "1c", 0.5, 0.5, 0], ["Ru", "2e", 0, 0.5, 0.5]], "relaxed_in": "r²SCAN", "starting_structure": "a calculated one from the Alexandria database"}, "ground_state": {"method": "r²SCAN", "program": "dft", "energy_above_hull_meV_per_atom": 39, "magnetic_order": "antiferromagnetic"}, "notes_on_the_results": {"notes": ["With 2% less and more volume (steps of 0.02 in ln V), and the shape and atoms relaxed, in the same magnetic order, the pressure changes by +4.54 and −4.13 GPa, which is a bulk modulus of 217 GPa. Each 1% of volume changes a by 0.33% and c by 0.34%.", "The integral of the spin density's size, which is 1.94 μB per atom, changes by −1.59% when squeezed and by +1.56% when stretched, so d ln m/d ln V is 0.79.", "The remaining notes are on the crystal's structure and ground state.", "The crystal's relaxation moved far from the starting structure."]}, "run_times": {"this_property": ["r²SCAN relaxation in a fixed cell, 8 runs (16 atoms, 384 k-points, spin-polarised): from 28 s (1 step) to 90 s (3 steps) on 16 vCPUs, summing to 6.6 min."]}}